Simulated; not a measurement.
{"material": "amorphous Ta₅₂Al₂₈Ti₂₀ oxide", "family": "amorphous high-κ oxides", "design": {"base": "Ta", "second": "Ti", "second_percent": 20, "third": "Al", "third_percent": 28, "fourth": null, "fourth_percent": 0, "nitrogen": 0}, "nominal_atomic_percent": {"Al": 8.97, "O": 67.95, "Ta": 16.67, "Ti": 6.41}, "method": "One cell of this glass, which learned potentials quenched from the melt and DFT then relaxed. One cell's values scatter about the glass's. Springs kept the hot anions from pairing. So fast a quench leaves more disorder than a real glass has, and the composition may really crystallise or unmix. VASP then calculated the cells in r²SCAN+rVV10 at one k-point, without spin. A cell counts as relaxed if no force is over 0.15 eV/Å. A learned potential proposes how the ions follow a strain or a field, and directions in which it slides are pinned. That can leave one cell's modulus a fifth too high. The moduli are Voigt's averages, an upper bound. Neighbours are counted within 1.32 times the cation's usual distance to its three nearest anions, and their means are over the cations. The mean bond length averages each kind of bond's median. The formation energy is from the elements' crystals and molecules, whose runs had their own cutoff and k-meshes, with no correction. The electrons' responses are plain r²SCAN's. The spectrum is of independent electrons on a finer mesh, with the empty bands raised by HSE06's shift. Tauc's line is fitted where α is 30,000 to 200,000 per cm, and no gap is given where it ends well below the cells' lowest transitions. The index is at 633 nm, from ε∞ in a finite field, with that spectrum's dispersion.", "check_against_measurements": {"summary": "Against measurements on dense films and bulk glasses of oxides and oxynitrides, this method's mean error, and its root-mean-square error in a change, were: density 1% low and 5% (45 cases); Young's modulus 18% low and 21% (29 cases); index 1% high and 3% (34 cases); dielectric constant κ 3% low and 37% (76 cases); Tauc gap 13% low and 23% (31 cases, and 1 with no value). Over amorphous materials of all sorts, they were 1% high and 2% for 50 bond lengths, and 1% high and 13% for 53 coordination numbers. No formation energy or thermal conductivity was compared.", "properties": {"density": {"bar": "met", "least_change_taken_as_resolved": "12%"}, "Young's modulus": {"bar": "missed, with an error in a change of 21% (23% among films), against a bar of 11% and 64% for predicting no change", "least_change_taken_as_resolved": "26%"}, "refractive index": {"bar": "missed, with an error in a change of 4.1% among films, against a bar of 3.5% and 19% for predicting no change", "least_change_taken_as_resolved": "7%"}, "dielectric constant κ": {"bar": "missed, with an error in a change of 37% (45% among films), against a bar of 15% and 90% for predicting no change", "least_change_taken_as_resolved": "57%"}, "Tauc gap": {"bar": "missed, with an error in a change of 23%, against a bar of 9% and 39% for predicting no change", "least_change_taken_as_resolved": "26%"}, "mean bond length": {"bar": "missed, with an error in a change of 2.7% among films, against a bar of 2% and 22% for predicting no change", "least_change_taken_as_resolved": "4%"}, "mean coordination number": {"bar": "missed, with an error in a change of 13% (15% among films), against a bar of 10% and 69% for predicting no change", "least_change_taken_as_resolved": "17%"}}}, "atoms_in_the_cell": {"Al": 9, "O": 68, "Ta": 17, "Ti": 6}, "density_g_per_cm3": 6.157, "youngs_modulus_gpa": 114.248, "mean_coordination": 5.406, "mean_bond_length_angstrom": 1.933, "formation_energy_ev_per_atom": -3.109, "bulk_modulus_gpa": 82.252, "shear_modulus_gpa": 45.033, "failures": [], "structure_from_the_learned_potential": {"cubic_cell_side_angstrom": 10.897, "positions_angstrom": {"Al": [[3.471, 8.777, 0.919], [10.832, 1.843, 6.324], [2.485, 10.596, 6.515], [4.796, 8.28, 6.394], [4.819, 2.619, 0.266], [10.437, 9.988, 5.024], [9.717, 6.09, 9.052], [7.143, 6.486, 8.062], [1.798, 7.629, 6.285]], "O": [[0.846, 0.351, 5.744], [5.166, 1.373, 3.563], [3.409, 3.735, 7.91], [5.417, 9.646, 5.499], [5.157, 6.637, 2.285], [4.62, 1.755, 9.531], [0.586, 10.369, 0.161], [0.95, 9.876, 3.491], [10.278, 1.128, 7.877], [3.06, 8.835, 6.614], [1.961, 1.634, 9.637], [6.041, 3.835, 10.623], [7.576, 8.074, 1.67], [1.957, 6.086, 7.04], [3.083, 0.009, 4.726], [9.792, 0.359, 3.731], [6.817, 10.059, 3.138], [2.059, 8.198, 10.655], [9.966, 6.458, 0.02], [4.51, 7.064, 5.128], [2.749, 2.395, 3.669], [7.189, 7.477, 4.846], [8.626, 6.251, 3.297], [3.386, 4.907, 3.567], [1.767, 10.474, 8.367], [3.419, 10.413, 0.137], [8.708, 3.998, 4.977], [5.805, 7.704, 7.751], [2.52, 7.644, 2.142], [8.407, 3.088, 0.061], [8.102, 5.186, 9.003], [8.754, 7.272, 7.825], [9.038, 3.791, 2.498], [4.613, 9.797, 8.709], [3.588, 0.891, 7.287], [3.131, 2.718, 0.806], [10.708, 1.989, 10.577], [0.326, 4.218, 1.289], [4.911, 8.031, 0.084], [7.547, 5.381, 1.178], [1.944, 7.337, 4.527], [6.345, 1.16, 6.749], [0.157, 2.449, 4.425], [9.01, 1.69, 5.858], [0.953, 1.175, 2.108], [6.63, 10.021, 0.047], [9.813, 8.559, 4.064], [6.964, 5.545, 6.587], [4.212, 9.394, 2.555], [6.157, 4.507, 3.98], [6.983, 7.255, 9.876], [1.749, 4.318, 9.859], [10.129, 9.715, 9.214], [10.725, 8.564, 1.547], [1.061, 3.058, 6.808], [7.456, 9.931, 8.348], [9.17, 10.02, 6.396], [0.323, 8.621, 6.34], [6.152, 3.519, 8.031], [0.156, 6.293, 2.785], [4.679, 3.114, 5.584], [7.745, 1.826, 2.764], [5.284, 3.482, 1.954], [7.991, 1.822, 8.753], [0.056, 7.466, 8.856], [10.648, 4.848, 8.315], [9.041, 10.838, 1.222], [6.247, 1.576, 0.834]], "Ta": [[4.706, 2.539, 7.369], [4.486, 3.219, 3.706], [1.388, 3.033, 0.217], [0.297, 0.588, 9.412], [4.83, 10.455, 3.952], [7.243, 0.103, 1.562], [0.284, 8.428, 10.535], [7.28, 3.375, 1.455], [3.413, 0.28, 9.361], [3.671, 6.704, 3.533], [1.542, 4.48, 7.896], [7.466, 5.436, 4.84], [6.413, 6.941, 0.877], [9.198, 2.376, 4.019], [9.827, 5.443, 1.716], [7.979, 0.665, 7.33], [6.154, 9.017, 9.375]], "Ti": [[8.16, 8.07, 3.529], [0.877, 7.961, 3.091], [7.403, 3.525, 9.35], [9.839, 8.718, 7.627], [10.736, 10.593, 2.006], [1.558, 1.11, 3.871]]}}, "structure_relaxed_by_dft": {"cubic_cell_side_angstrom": 10.818, "positions_angstrom": {"Al": [[3.434, 8.69, 0.898], [10.757, 1.86, 6.262], [2.456, 10.533, 6.469], [4.737, 8.222, 6.378], [4.767, 2.63, 0.267], [10.366, 9.923, 4.975], [9.646, 6.038, 8.949], [7.05, 6.363, 7.985], [1.739, 7.592, 6.239]], "O": [[0.829, 0.348, 5.692], [5.14, 1.341, 3.539], [3.44, 3.786, 7.902], [5.4, 9.597, 5.526], [5.123, 6.537, 2.262], [4.595, 1.756, 9.466], [0.601, 10.29, 0.116], [0.97, 9.845, 3.413], [10.151, 1.1, 7.767], [3.013, 8.775, 6.575], [1.924, 1.635, 9.559], [6.002, 3.863, 10.592], [7.503, 8.027, 1.634], [1.937, 6.052, 6.974], [3.058, 10.803, 4.693], [9.776, 0.4, 3.69], [6.801, 9.949, 3.15], [2.069, 8.112, 10.512], [9.912, 6.444, 10.8], [4.506, 7.047, 5.073], [2.728, 2.359, 3.673], [7.183, 7.42, 4.871], [8.548, 6.253, 3.255], [3.389, 4.883, 3.597], [1.737, 10.405, 8.29], [3.391, 10.342, 0.168], [8.864, 4.089, 5.035], [5.717, 7.591, 7.712], [2.466, 7.579, 2.087], [8.322, 3.041, 0.183], [8.057, 5.119, 8.951], [8.651, 7.169, 7.71], [8.964, 3.784, 2.549], [4.563, 9.719, 8.615], [3.553, 0.92, 7.231], [3.093, 2.652, 0.819], [10.578, 1.995, 10.464], [0.284, 4.187, 1.28], [4.883, 7.978, 0.062], [7.567, 5.352, 1.174], [1.916, 7.317, 4.486], [6.281, 1.169, 6.721], [0.189, 2.461, 4.422], [8.888, 1.728, 5.81], [0.948, 1.221, 2.035], [6.578, 9.978, 0.02], [9.763, 8.524, 3.978], [6.849, 5.432, 6.505], [4.202, 9.229, 2.578], [6.37, 4.266, 3.8], [6.949, 7.177, 9.788], [1.738, 4.315, 9.826], [10.004, 9.632, 9.137], [10.648, 8.516, 1.499], [1.125, 2.985, 6.804], [7.434, 9.791, 8.25], [9.058, 9.958, 6.28], [0.272, 8.588, 6.263], [6.155, 3.477, 8.043], [0.134, 6.243, 2.78], [4.711, 3.185, 5.565], [7.694, 1.783, 2.782], [5.158, 3.5, 1.93], [7.935, 1.726, 8.783], [0.046, 7.413, 8.704], [10.561, 4.764, 8.242], [8.979, 10.775, 1.181], [6.163, 1.582, 0.872]], "Ta": [[4.7, 2.549, 7.344], [4.439, 3.188, 3.702], [1.357, 2.991, 0.237], [0.257, 0.591, 9.316], [4.807, 10.35, 3.952], [7.183, 0.108, 1.558], [0.29, 8.346, 10.403], [7.15, 3.382, 1.569], [3.382, 0.284, 9.3], [3.63, 6.692, 3.498], [1.556, 4.453, 7.857], [7.498, 5.36, 4.796], [6.363, 6.854, 0.856], [9.147, 2.399, 4.002], [9.716, 5.416, 1.684], [7.921, 0.651, 7.285], [6.096, 8.921, 9.301]], "Ti": [[8.054, 8.075, 3.52], [0.82, 7.903, 3.057], [7.407, 3.454, 9.369], [9.679, 8.661, 7.544], [10.667, 10.524, 1.937], [1.513, 1.085, 3.821]]}}, "run_times": ["melt and quench on the learned potential PET-MAD-S 1.6 (with VASP's single points, to correct its pressure), 6 runs (100 to 103 atoms): 3,232 to 6,723 s each on 4 vCPUs (AMD EPYC, Intel Xeon).", "r²SCAN+rVV10 relaxation in VASP, 6 runs (100 to 103 atoms): 343 to 2,572 s each on 16 vCPUs (AMD EPYC, Intel Xeon).", "r²SCAN response to a field in VASP, 4 runs (100 to 103 atoms): 913 to 1,736 s each on 16 vCPUs (AMD EPYC, Intel Xeon).", "r²SCAN+rVV10 force constants in VASP, 4 runs (100 to 103 atoms): 535 to 821 s each on 16 vCPUs (AMD EPYC).", "r²SCAN+rVV10 elastic constants in VASP, 6 runs (100 to 103 atoms): 516 to 1,811 s each on 16 vCPUs (AMD EPYC, Intel Xeon).", "HSE06 levels in VASP, 4 runs (100 to 103 atoms): 161 to 293 s each on 16 vCPUs (AMD EPYC, Intel Xeon).", "r²SCAN optical spectrum in VASP, 4 runs (100 to 103 atoms): 418 to 976 s each on 16 vCPUs (AMD EPYC, Intel Xeon)."]}